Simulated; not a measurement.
{"film": "Co", "face": "Co(0001)", "precursor": "Co(acac)3", "co_reactants": ["H2O"], "abbreviations": {"Hacac": "acetylacetone (enol), C5H8O2", "acac": "acetylacetonate, C5H7O2"}, "about": "A calculated cycle of thermal atomic layer deposition (ALD), in growth on one face of the film itself, so it says nothing of nucleation on another material. Its values are calculated, and use a measurement only where they say so. The precursor and the process may never have been tried, and volatility wasn't calculated. * marks an adsorbed species, (g) a gas and (s) a solid. Formulas show which atoms are joined, and no multiple bonds.", "caveat": "In rev-vdW-DF2's tests of this slab with Cl, CO and an adatom, a finer k-mesh than the energies' moved an energy of adsorption by up to 0.02 eV (1.2%), a wider cell (where the site was the same) by 0.01 eV (0.7%), and more held layers by 0.02 eV (0.9%), where the percentages are of those energies' mean size. r²SCAN+rVV10 makes the clean slab a stronger magnet than rev-vdW-DF2 does (1.80 μB an atom against 1.67), and can stand apart on it: counted from CH₄ and H₂, it puts a C atom 0.67 eV higher, against at most 0.13 on the pure metals without spin.", "series": ["Thermal ALD on Co(0001) with H2O, in which the metal's precursor changes", "Thermal ALD on Co(0001) from Co(acac)3, in which the co-reactant changes", "Thermal ALD from Co(acac)3 and H2O, in which the film or its face changes"], "conditions": "Co(acac)3 at 10 Pa for 2 s, then H2O at 100 Pa for 10 s, each followed by 5 s in vacuum.", "method": {"slab": "The slab was cut from the crystal at rev-vdW-DF2's lattice (a = 2.478, c = 4.003 Å), and is 6.0 Å thick, with its lowest 50% of atoms held. It's a magnet in rev-vdW-DF2, with up to 1.7 μB on an atom, and the learned potentials that proposed its structures take no spin.", "dft": "Plane-wave PAW DFT in our DFT code. Each adsorbed fragment and each step was calculated alone on a slab about 11 to 14 Å wide. Learned potentials proposed poses and paths, and rev-vdW-DF2 gave the structures and the adsorbates' harmonic vibrations. r²SCAN+rVV10, optB88-vdW and RPBE are single points on those. optB88-vdW is close kin to rev-vdW-DF2, so their agreement shows little. RPBE has no dispersion, and can leave a molecule unbound on those structures, which acts as a false barrier to its landing, so its kinetics means little for bulky precursors.", "network": "The steps were listed by rule: the loss of each ligand, the scissions of small fragments, chosen transfers of H and of ligands, and the ways to volatile products. A step outside that list may be faster. A metal complex or silane that any of our cycles doses is taken only in the pose in which it lands, even where a step makes it on the face. Some have a form that is lower by 0.2 to about 2 eV, so such a step can be far too slow. A larger ligand breaks down only by the one or two routes that a rough search with the learned potential PET-MAD found easiest, and takes H in one order. That choice matters: for one Ru precursor, adding other cycles' carbon fragments cut the growth 7 to 600 times, and the precursor's own deposition thousands of times.", "rates": "Harmonic transition-state theory, on the adsorbates' own modes less a saddle's lowest, with those under 50 cm⁻¹ raised to that, and ideal gases with their full entropy. There's no tunnelling, and equivalent paths count once. Diffusion and a molecule's landing in its adsorbed state are assumed to have no barrier. An atom joins or leaves a solid, with no barrier, as a bare adatom. On a flat face a lone one usually lies well above the solid, so the last ligand may leave more easily at a real step or island. A metal atom can also do so with one of the face's O, as at a kink, and in a further run with one halogen. Either can give etching, which may or may not be real. Where DFT's layers of a compound film's own elements, or of Al or Zn, gather into islands, atoms also pass straight between those and the solids, which can speed etching as well as growth, though a step's values are a lone adatom's. Other atoms first have to leave theirs.", "simulation": "Our own mean-field rate equations, with 15 sites a nm² and nothing fitted to measurements, ran from the clean face for up to 100 cycles. Residues can go on building up for thousands, so even a growth that isn't marked as still changing may later fall, or stop. By-products never return, one with a metal, Si or B but no C or H leaves no faster than its vapour pressure in that functional allows (where it isn't also a reactant, and the calculated solids and 100 Pa of O2 can make it up; RPBE's is often many powers of ten above the others', and can give false etching), and the face keeps its structure. In a cycle, residues stay on top and block the face, and a solid that their chemical potentials favour is only noted. The precursor was also run by itself, on the steps that all its cycles on this face share, and once more with its metal's carbides, nitrides, oxides and phosphides free to grow and one atomic layer of the film within reach. Any carbon of its own can also become graphite, with no barrier, in a third such run, and in no other. In those three its own O, and its N except on a nitride, are crowded as its other fragments are. No other solid has a surface of its own, so the model can miss the growth of an oxide that ends a real window. The cycles ended sooner only where they repeated exactly, or were very slow to integrate. Any others are marked as still changing if their deposit varied by over 5% plus 0.005 atoms a nm² in the last 30, unless they swing. A swing's mean can depend on the time steps. Bare foreign adatoms that are under 1e-20 a site name no solid, unless the face also holds islands of them, or bare carbon chains.", "crowding": "A fragment's binding weakens as in DFT's layers of it, or of one with the same two or more atoms other than H, and steeply beyond the densest, which a small cell can make too sharp for a large ligand. Any other, and NH3, is raised by the layer's spreading pressure times its van der Waals footprint, and if it's volatile by at most its binding. Any attraction in DFT's layers is left out, unless single atoms gather into islands. A gas with a calculated vapour pressure counts as volatile above 1e-4 Pa, a sharp switch that can itself start or stop the growth. Only this cycle's own layers lend their curves, so another cycle on this face may crowd the same fragment differently. A molecule that may lie on top of the layer takes almost no room, so one that evaporates slowly can pile up past a layer. A metal complex's saddle is raised as its reactants are, and any other by the mean of its two sides. There are no hydrogen bonds between unlike species, so NH3 and H2O are hindered too much. In 5678 of our rev-vdW-DF2 calculations of a fragment or a saddle in a layer of another, made after this rule was chosen, the mean rise was 0.52 eV, and 0.80 eV by this rule, whose mean error was 0.50 eV (77% of the rises' mean size). 40% of those layers were of O, CO, Cl or F, and 75% on pure metals. A full layer can jam, since a step's products need their whole size in it, which can give a false lack of growth. Growth can be very sensitive to those sizes: making one residue 7% smaller cut one cycle's a hundredfold, and giving fragments that differ only in H their own sizes, in place of one, moved some onsets by over 200 K, in several functionals alike. The model also assumes that H crowds only H, that bare metal atoms crowd only each other, that a co-reactant's own O, N, halogen, Si, B, Al or Zn species crowd only each other (but for O beside a halide or oxide precursor), and that all the rest crowd each other. In DFT's layers those groups do crowd each other. The assumption stands in for a real layer's defects and for reactions on top of it, so the groups' amounts can add up to more than a real face holds. One further run has a single group. Where a layer was calculated in two cells, and its lone fragment binds more strongly in the wider one than in the narrower, that gain is left out, as is any smaller repulsion."}, "checks_against_measurements": ["This model missed our pass mark against published processes (70% of each outcome right, and temperatures within 50 K, better than guessing their median and 75% in order). So did an earlier version, whose cases guided its changes. It ran at its own doses, on flat faces, and is fitted to no case, but wasn't built blind to any. Growth counted, self-limited or not, at any temperature that the paper tried, unless one foreign solid stayed favoured. The figures are rev-vdW-DF2's. Its new cases are too few for a pass. Of 6 processes that grew the metal, it grew it in 3, but all of those are just old cases with one more dose. In 6 that grew an oxide or a nitride, it grew no metal, but nothing else either. For 7 precursors, its temperatures of decomposition were a mean 219 K from the published ones (42% of the absolute temperature; +162 K with its sign), or 120 K (23%; +40 K) if their carbon can become graphite, against 85 K for guessing their median. Many of the published ones are only upper bounds, and one is disputed. On the old cases, which are no test of the changes, it grew the metal in 19 of the 24 that did (RPBE in 4, and rev-vdW-DF2 in 2 if every adsorbate crowds every other), and wrongly in 3 of the 11 that didn't. It was off by 78 K (16%; +58 K) in 18 lowest reported temperatures of growth, against 47 K for guessing, and by 267 K (50%; +255 K) in 8 of decomposition, or 126 K (24%; +37 K) with graphite, against 86 K. Temperatures outside 50 to 650 °C count as those ends, and without graphite 9 of the 15 precursors didn't decompose below 650 °C. Most of the processes that grew the metal burn the ligands of Ru, Rh or Ir, and none confirms the model's growth from a chloride, or of a silicide or an aluminide.", "The model also missed our pass mark on published processes for Co, Cu, Ni, Pt, W and four nitrides, with no silicide or aluminide among them. They were listed beforehand, but the model was then changed after runs on closely related cycles, and a few weren't calculated. In rev-vdW-DF2 it grew the metal in 13 of 15 that did (7 if every adsorbate crowds every other, and 4 in RPBE), though two of those were only a Cu precursor's own decomposition. The count stayed at 13 until more of nitrogen's steps were added, which made it 14, but that came after these results had been seen, so the gain is no test. It grew the metal in just 2 of 12 more that had been set aside as poorer tests. It grew a conducting nitride in 2 of 10 that did, and only from 450 °C. Of 28 that gave an oxide, another nitride or nothing, it wrongly grew the conductor in 11 (4 with that crowding), and nothing in 14. With O₂ or O₃ as the only co-reactant, all 12 processes of Co, Cu, Ni and W really gave oxides, but it gave the metal in 7. It was off by a mean 122 K (23% of the absolute temperature; +89 K with its sign) in 11 lowest reported temperatures of growth, most of all on the nitrides, against 79 K for guessing their median. In 11 temperatures of decomposition, many only bounds and none on Cu or Ni, it was off by 264 K (51%; +264 K), or 135 K (26%; +84 K) with graphite, against 66 K. Those figures count as 650 °C the 2 that didn't grow below that, and the 7 that didn't decompose (1 with graphite).", "Against the tabulated enthalpies of 26 whole reactions of 12 precursors (halides, carbonyls and RuO₄), for each molecule of precursor, the mean absolute error was 1.57 eV (47% of the mean size) in rev-vdW-DF2, 1.59 (47%) in r²SCAN+rVV10, 1.94 (57%) in optB88-vdW and 1.76 (52%) in RPBE. Every one was too far uphill in every method, so the methods' spread doesn't show this error. VASP repeated three of them in all but RPBE, and was a further 0.05 to 0.36 eV uphill (2% to 13% of the error). In rev-vdW-DF2, 93 differences between them of over 0.3 eV (5.1 on average) were 15% off, and 95% had the right sign. So rev-vdW-DF2 missed our pass mark (0.5 eV and 15%). For 3 that burn two precursors' ligands, the mean absolute error was 5.53 eV (8.9% of the mean size) in rev-vdW-DF2, 4.46 (7.1%) in r²SCAN+rVV10, 5.67 (9.1%) in optB88-vdW and 4.88 (7.8%) in RPBE. So rev-vdW-DF2 missed our pass mark (the same).", "Against 15 barriers of small molecules on Ru, Rh, Ir and NiAl, derived from measurements (three are those of functionals that match molecular beams, one of them RPBE), the mean absolute error was 0.41 eV (46% of the mean size) in rev-vdW-DF2, 0.50 (55%) in r²SCAN+rVV10, 0.35 (39%) in optB88-vdW and 0.16 (18%) in RPBE. On average rev-vdW-DF2 put the 7 from the gas 0.56 eV (77%) too low, the 5 splittings on the surface 0.29 eV (31%) too low and the 3 recombinations 0.28 eV (22%) too high. In rev-vdW-DF2, 29 differences between them of over 0.2 eV (0.87 on average) were 58% off, and 86% had the right sign. So rev-vdW-DF2 missed our pass mark (0.2 eV and 25%, with differences under 50% off and 85% right in sign). RPBE met it. Trends between faces are barely tested. No measured case had a halogen, a precursor or a large ligand, or was on Mo or a silicide.", "Against 9 binding energies of H, O and small molecules on Ru, Rh and Ir, derived from measurements, the mean absolute error was 0.33 eV (29% of the mean size) in rev-vdW-DF2, 0.49 (43%) in r²SCAN+rVV10, 0.33 (29%) in optB88-vdW and 0.29 (25%) in RPBE. In rev-vdW-DF2, all of them were too strong. RPBE's error is mostly that of NH₃ and two alkanes, which it binds too weakly or not at all. In rev-vdW-DF2, 7 differences between them of over 0.2 eV (0.61 on average) were 25% off, and 100% had the right sign. So rev-vdW-DF2 missed our pass mark (0.2 eV and 25%, with differences under 50% off and 85% right in sign). Trends between faces are barely tested. No measured case had a halogen, a precursor or a large ligand, or was on Mo or a compound."], "this_network": {"fragments": 61, "steps": {"with a saddle": 80, "with no saddle on their lowest proposed path": 4, "with an estimated top": 6}, "layers": 11}, "how_steps_are_given": "Each functional's list is the reaction energy and the barrier (electronic, in eV), and log10 of the rate constant per second at 200, 300 and 400 °C. All are for the bare face, and count from reactants that lie apart, so crowding changes them. A rate is the constant times each reactant's coverage, and a landing's is for one site at its dose's pressure. The bonds and the prefactor are rev-vdW-DF2's, and the prefactor goes with the electronic barrier at 300 °C. The lists of fastest steps rank only scissions, chosen transfers and desorption, and not additions or most other reverse steps, which may be faster.", "cycle": {"simulation": "rev-vdW-DF2's at 325 °C", "outcome": "self-limited growth", "its last cycle's balance for each Co atom, to two figures, without traces but with side reactions, which an endless supply of gas can make huge": "Co(acac)3(g) + 22 H2O(g) → Co(s) + 13 CO2(g) + 2.4 CO(g) + 32 H2(g)", "route": "One closed route along that cycle's net flows, for one unit of Co. Others run beside it, so its net reaction needn't be the balance.", "net": {"reaction": "Co(acac)3(g) + 24 H2O(g) → Co(s) + 15 CO2(g) + 69/2 H2(g)", "electronic energy, and free energy at 200, 300 and 400 °C with each gas at 1 bar, in eV": {"rev-vdW-DF2": [13.78, -5.74, -8.49, -11.33], "r²SCAN+rVV10": [17.18, -2.34, -5.09, -7.93], "optB88-vdW": [12.77, -6.76, -9.51, -12.35], "RPBE": [11.14, -8.39, -11.14, -13.97]}, "agreement": "The functionals agree on the sign at 300 °C, where they differ by up to 6.05 eV, or 71% of its mean size.", "by_other_methods": {"about": "Enthalpy at 298 K, partly from measurement. The gases and the solid's free atoms are in each method, in Gaussians, with rev-vdW-DF2's vibrations. The atoms condense by their elements' measured enthalpies of sublimation (CRC Handbook, 2000), and a compound forms from its elements in rev-vdW-DF2. It has no spin–orbit coupling, whose lowering of a heavy atom would put deposition further downhill. No rate or simulation uses it. Against the tabulated enthalpies of 12 reductions of gaseous halides and oxides by H₂, the mean absolute error was 0.46 eV (20% of the mean size) in ωB97M-V, 0.55 (23%) in ωB97M(2) and 0.35 (15%) in CCSD(T). So ωB97M-V missed our pass mark (0.5 eV and 15%). On the 26 reactions by which the slabs' methods were checked, the mean absolute error was 0.72 eV (21% of the mean size) in ωB97M-V, 0.85 (25%) in ωB97M(2) and 0.32 (9.4%) in CCSD(T). On the 3 that burn ligands, the mean absolute error was 1.68 eV (2.7% of the mean size) in ωB97M-V, 1.68 (2.7%) in ωB97M(2) and 0.32 (2.1%) in CCSD(T) (on the 1 that gave a value). No scored case had Rh or Ir. The double hybrid ωB97M(2) can break down on Ni and Co complexes: it gives 4.0 eV for Ni(CO)4 → Ni + 4 CO, over twice CCSD(T)'s 1.9. No scored case had Co.", "enthalpy_at_25_°C_eV": {"ωB97M-V": 11.8, "ωB97M(2)": 11.53}}}, "doses": [{"dose": "Co(acac)3", "sum": "Co(acac)3(g) + 6 O* → Co(s) + 6 CO2(g) + 21/2 H2(g) + 9 C*", "steps": [{"step": "Co(acac)3(g) → Co(acac)3*", "rev-vdW-DF2": [-2.61, 0.0, 3.6, 3.6, 3.6], "r²SCAN+rVV10": [-3.41, 0.0, 3.6, 3.6, 3.6], "optB88-vdW": [-2.55, 0.0, 3.6, 3.6, 3.6], "RPBE": [1.96, 1.96, -24.6, -21.2, -18.7]}, {"step": "Co(acac)3* → Co(acac)2* + acac*", "note": "Its lowest proposed path only rose, with no saddle, so the barrier is a lower bound for that path.", "rev-vdW-DF2": [-0.54, 0.28, 9.9, 10.4, 10.7], "r²SCAN+rVV10": [-0.17, 0.4, 8.6, 9.3, 9.8], "optB88-vdW": [-0.4, 0.27, 10.0, 10.5, 10.8], "RPBE": [-0.06, 0.15, 11.2, 11.5, 11.7], "log10_prefactor": 12.8}, {"step": "Co(acac)2* → Co(CH3C(O)CHC(CH2)O)(acac)* + H*", "rev-vdW-DF2": [-0.37, 0.32, 10.5, 10.9, 11.2], "r²SCAN+rVV10": [-0.37, 0.38, 9.9, 10.4, 10.7], "optB88-vdW": [-0.29, 0.43, 9.4, 10.0, 10.4], "RPBE": [-0.11, 0.6, 7.6, 8.5, 9.1], "bonds_at_the_saddle": "C–H 1.46 Å", "log10_prefactor": 13.7}, {"step": "Co(CH3C(O)CHC(CH2)O)(acac)* → Co(acac)* + CH3C(O)CHC(CH2)O*", "note": "Its lowest proposed path only rose, with no saddle, so the barrier is a lower bound for that path.", "rev-vdW-DF2": [0.42, 0.75, 6.0, 7.2, 8.1], "r²SCAN+rVV10": [0.27, 0.29, 10.9, 11.3, 11.6], "optB88-vdW": [0.57, 0.84, 5.0, 6.5, 7.5], "RPBE": [0.26, 0.73, 6.1, 7.4, 8.2], "log10_prefactor": 13.8}, {"step": "Co(acac)* → Co(CH3C(O)CHC(CH2)O)* + H*", "rev-vdW-DF2": [-0.4, 0.44, 9.1, 9.8, 10.3], "r²SCAN+rVV10": [-0.47, 0.38, 9.8, 10.4, 10.8], "optB88-vdW": [-0.26, 0.45, 9.0, 9.7, 10.2], "RPBE": [-0.11, 0.32, 10.4, 10.9, 11.2], "bonds_at_the_saddle": "C–H 1.44 Å", "log10_prefactor": 13.7}, {"step": "Co(CH3C(O)CHC(CH2)O)* → Co* + CH3C(O)CHC(CH2)O*", "rev-vdW-DF2": [0.38, 0.68, 4.9, 6.2, 7.1], "r²SCAN+rVV10": [0.38, 0.38, 8.3, 9.0, 9.5], "optB88-vdW": [0.34, 0.62, 5.5, 6.7, 7.5], "RPBE": [0.35, 0.68, 4.8, 6.1, 7.0], "bonds_at_the_saddle": "Co–O 2.65 Å", "log10_prefactor": 12.1}, {"step": "acac* → CH3C(O)CHC(CH2)O* + H*", "rev-vdW-DF2": [-0.12, 0.85, 5.8, 7.1, 8.1], "r²SCAN+rVV10": [-0.06, 0.93, 4.9, 6.4, 7.5], "optB88-vdW": [0.0, 0.94, 4.8, 6.3, 7.4], "RPBE": [0.15, 1.02, 3.9, 5.6, 6.8], "bonds_at_the_saddle": "C–H 1.54 Å", "log10_prefactor": 14.6}, {"step": "CH3C(O)CHC(CH2)O* → CH2C(O)CHC(CH2)O* + H*", "times": "3", "rev-vdW-DF2": [-0.13, 0.78, 6.0, 7.2, 8.1], "r²SCAN+rVV10": [-0.29, 0.96, 4.1, 5.7, 6.8], "optB88-vdW": [-0.01, 0.84, 5.4, 6.7, 7.7], "RPBE": [0.14, 0.9, 4.7, 6.2, 7.2], "bonds_at_the_saddle": "C–H 1.51 Å", "log10_prefactor": 14.1}, {"step": "CH2C(O)CHC(CH2)O* → CH2C(O)CHC(CH)O* + H*", "times": "3", "rev-vdW-DF2": [0.21, 0.79, 6.2, 7.5, 8.4], "r²SCAN+rVV10": [0.13, 0.98, 4.2, 5.8, 7.0], "optB88-vdW": [0.27, 0.86, 5.5, 6.9, 7.8], "RPBE": [0.32, 0.91, 4.9, 6.4, 7.5], "bonds_at_the_saddle": "C–H 1.76 Å", "log10_prefactor": 14.5}, {"step": "CH2C(O)CHC(CH)O* → CH2C(O)CHC(C)O* + H*", "times": "3", "rev-vdW-DF2": [0.07, 0.61, 7.7, 8.7, 9.4], "r²SCAN+rVV10": [0.25, 0.79, 5.8, 7.1, 8.0], "optB88-vdW": [0.12, 0.66, 7.1, 8.2, 9.0], "RPBE": [0.15, 0.7, 6.7, 7.8, 8.7], "bonds_at_the_saddle": "C–H 1.65 Å", "log10_prefactor": 14.0}, {"step": "CH2C(O)CHC(C)O* → CC(O)CHCO* + CH2*", "times": "3", "rev-vdW-DF2": [0.73, 0.98, 3.9, 5.6, 6.8], "r²SCAN+rVV10": [1.36, 1.36, -0.2, 2.2, 3.9], "optB88-vdW": [0.77, 1.02, 3.5, 5.2, 6.5], "RPBE": [0.57, 1.0, 3.7, 5.4, 6.6], "bonds_at_the_saddle": "C–C 2.04 Å", "log10_prefactor": 14.2}, {"step": "CC(O)CHCO* → OCCHCO* + C*", "times": "3", "rev-vdW-DF2": [-0.1, 0.62, 6.8, 7.9, 8.6], "r²SCAN+rVV10": [0.21, 0.81, 4.8, 6.2, 7.2], "optB88-vdW": [-0.12, 0.62, 6.8, 7.9, 8.6], "RPBE": [0.04, 0.74, 5.5, 6.8, 7.7], "bonds_at_the_saddle": "C–C 1.92 Å", "log10_prefactor": 13.3}, {"step": "OCCHCO* → CHCO* + CO*", "times": "3", "rev-vdW-DF2": [-0.78, 0.45, 9.2, 10.0, 10.6], "r²SCAN+rVV10": [-0.72, 0.51, 8.6, 9.5, 10.1], "optB88-vdW": [-0.73, 0.47, 8.9, 9.8, 10.4], "RPBE": [-0.91, 0.27, 11.1, 11.5, 11.9], "bonds_at_the_saddle": "C–C 1.73 Å", "log10_prefactor": 13.9}, {"step": "CHCO* → CO* + CH*", "times": "3", "rev-vdW-DF2": [-0.47, 0.44, 8.9, 9.7, 10.2], "r²SCAN+rVV10": [-0.01, 0.66, 6.5, 7.7, 8.5], "optB88-vdW": [-0.53, 0.42, 9.1, 9.8, 10.3], "RPBE": [-0.51, 0.37, 9.6, 10.3, 10.7], "bonds_at_the_saddle": "C–C 1.76 Å", "log10_prefactor": 13.5}, {"step": "CO* + O* → CO2*", "times": "6", "rev-vdW-DF2": [1.2, 1.43, -2.2, 0.5, 2.4], "r²SCAN+rVV10": [1.07, 1.16, 0.7, 2.8, 4.4], "optB88-vdW": [1.15, 1.41, -2.0, 0.6, 2.5], "RPBE": [0.49, 1.3, -0.8, 1.6, 3.3], "bonds_at_the_saddle": "O–C 1.59 Å", "log10_prefactor": 13.0}, {"step": "CO2* → CO2(g)", "times": "6", "rev-vdW-DF2": [0.16, 0.16, 12.5, 12.6, 12.7], "r²SCAN+rVV10": [0.23, 0.23, 11.7, 12.0, 12.1], "optB88-vdW": [0.21, 0.21, 11.9, 12.1, 12.3], "RPBE": [-0.07, 0.0, 13.0, 13.1, 13.1], "log10_prefactor": 14.0}, {"step": "CH2* → CH* + H*", "times": "3", "rev-vdW-DF2": [-0.38, 0.19, 11.6, 11.9, 12.1], "r²SCAN+rVV10": [-0.24, 0.37, 9.7, 10.3, 10.7], "optB88-vdW": [-0.37, 0.22, 11.3, 11.6, 11.8], "RPBE": [-0.31, 0.25, 11.0, 11.4, 11.6], "bonds_at_the_saddle": "C–H 1.58 Å", "log10_prefactor": 13.5}, {"step": "CH* → C* + H*", "times": "6", "rev-vdW-DF2": [0.28, 1.03, 3.3, 5.1, 6.3], "r²SCAN+rVV10": [0.4, 1.22, 1.3, 3.4, 4.9], "optB88-vdW": [0.33, 1.09, 2.7, 4.5, 5.9], "RPBE": [0.44, 1.2, 1.6, 3.6, 5.1], "bonds_at_the_saddle": "C–H 1.66 Å", "log10_prefactor": 14.2}, {"step": "2 H* → H2*, with no saddle by assumption", "times": "21/2", "note": "Many starts of H2* fell apart as they relaxed on the learned potential PET-MAD, so the simulation lets it split and rejoin with no saddle, beside any path that has one. DFT didn't test that.", "reaction_energy_eV": {"rev-vdW-DF2": 0.81, "r²SCAN+rVV10": 0.94, "optB88-vdW": 0.78, "RPBE": 0.78}}, {"step": "H2* → H2(g)", "times": "21/2", "rev-vdW-DF2": [0.29, 0.29, 11.6, 12.0, 12.3], "r²SCAN+rVV10": [0.34, 0.34, 11.0, 11.6, 11.9], "optB88-vdW": [0.22, 0.22, 12.4, 12.7, 12.9], "RPBE": [0.02, 0.02, 13.0, 13.1, 13.1], "log10_prefactor": 14.6}, {"step": "Co* → Co(s)", "reaction_energy_eV": {"rev-vdW-DF2": -1.03, "r²SCAN+rVV10": -0.95, "optB88-vdW": -0.98, "RPBE": -0.94}}]}, {"dose": "H2O", "sum": "24 H2O(g) + 9 C* → 9 CO2(g) + 24 H2(g) + 6 O*", "steps": [{"step": "H2O(g) → H2O*", "times": "24", "rev-vdW-DF2": [-0.44, 0.0, 5.3, 5.2, 5.2], "r²SCAN+rVV10": [-0.55, 0.0, 5.3, 5.2, 5.2], "optB88-vdW": [-0.45, 0.0, 5.3, 5.2, 5.2], "RPBE": [-0.05, 0.0, 3.3, 3.5, 3.6]}, {"step": "CO2* → CO2(g)", "times": "9", "values": "as above"}, {"step": "H2* → H2(g)", "times": "24", "values": "as above"}, {"step": "H2O* + O* → 2 OH*", "times": "24", "rev-vdW-DF2": [-0.37, 0.29, 10.0, 10.3, 10.6], "r²SCAN+rVV10": [-0.84, 0.11, 11.9, 11.9, 11.9], "optB88-vdW": [-0.37, 0.28, 10.1, 10.4, 10.6], "RPBE": [-0.16, 0.4, 8.8, 9.4, 9.7], "bonds_at_the_saddle": "O–H 1.42 Å, H–O 1.09 Å", "log10_prefactor": 12.9}, {"step": "OH* → H* + O*", "times": "48", "rev-vdW-DF2": [-0.31, 1.0, 4.2, 5.7, 6.8], "r²SCAN+rVV10": [-0.12, 1.14, 2.7, 4.5, 5.8], "optB88-vdW": [-0.29, 1.06, 3.6, 5.2, 6.4], "RPBE": [-0.24, 1.03, 3.9, 5.5, 6.6], "bonds_at_the_saddle": "O–H 1.31 Å", "log10_prefactor": 14.6}, {"step": "C* + O* → CO*", "times": "9", "rev-vdW-DF2": [-0.54, 1.74, -5.0, -1.8, 0.5], "r²SCAN+rVV10": [-0.79, 1.6, -3.5, -0.6, 1.5], "optB88-vdW": [-0.55, 1.76, -5.2, -1.9, 0.4], "RPBE": [-0.97, 1.66, -4.1, -1.0, 1.1], "bonds_at_the_saddle": "C–O 1.80 Å", "log10_prefactor": 13.5}, {"step": "CO* + O* → CO2*", "times": "9", "values": "as above"}, {"step": "2 H* → H2*, with no saddle by assumption", "times": "24", "values": "as above"}]}]}, "competing_reactions": {"fastest_steps_of_each_reactant_and_ligand": {"Co(acac)3*": [{"step": "Co(acac)3* → Co(CH3C(O)CHC(CH2)O)(acac)2* + H*, with no saddle by assumption", "note": "Many starts of Co(acac)3* fell apart as they relaxed on the learned potential PET-MAD, so the simulation lets it split and rejoin with no saddle, beside any path that has one. DFT didn't test that.", "reaction_energy_eV": {"rev-vdW-DF2": -0.24, "r²SCAN+rVV10": -0.44, "optB88-vdW": -0.18, "RPBE": -0.1}}, {"step": "Co(acac)3* → Co(acac)2* + acac*", "values": "as above"}, {"step": "Co(acac)3* → Co(CH3C(O)CHC(CH2)O)(acac)2* + H*", "rev-vdW-DF2": [-0.24, 0.61, 7.1, 8.0, 8.7], "r²SCAN+rVV10": [-0.44, 0.97, 3.2, 4.8, 6.0], "optB88-vdW": [-0.18, 0.68, 6.4, 7.5, 8.2], "RPBE": [-0.1, 0.85, 4.5, 5.9, 6.9], "bonds_at_the_saddle": "C–H 1.46 Å", "log10_prefactor": 13.4}, {"step": "Co(acac)3* → Co(acac)3(g)", "rev-vdW-DF2": [2.61, 2.61, -7.3, -2.3, 1.2], "r²SCAN+rVV10": [3.41, 3.41, -15.9, -9.4, -4.8], "optB88-vdW": [2.55, 2.55, -6.7, -1.8, 1.6], "RPBE": [-1.96, 0.0, 13.0, 13.1, 13.1], "log10_prefactor": 20.6}], "H2O*": [{"step": "H2O* → H2O(g)", "rev-vdW-DF2": [0.44, 0.44, 10.8, 11.4, 11.8], "r²SCAN+rVV10": [0.55, 0.55, 9.6, 10.4, 11.0], "optB88-vdW": [0.45, 0.45, 10.7, 11.3, 11.7], "RPBE": [0.05, 0.05, 13.0, 13.1, 13.1], "log10_prefactor": 15.3}, {"step": "H2O* + O* → 2 OH*", "values": "as above"}, {"step": "acac* + H2O* → Hacac* + OH*", "rev-vdW-DF2": [0.01, 0.3, 9.6, 9.9, 10.2], "r²SCAN+rVV10": [0.01, 0.62, 6.2, 7.1, 7.8], "optB88-vdW": [0.02, 0.28, 9.8, 10.1, 10.3], "RPBE": [0.2, 0.52, 7.2, 8.0, 8.6], "bonds_at_the_saddle": "O–H 1.29 Å, O–H 1.15 Å", "log10_prefactor": 12.6}], "acac*": [{"step": "acac* + H2O* → Hacac* + OH*", "values": "as above"}, {"step": "acac* → CH3C(O)CHC(CH2)O* + H*", "values": "as above"}]}, "the_precursor_alone": {"about": "One dose and purge of the precursor on the clean face at 400 °C, in rev-vdW-DF2's simulation.", "gases_given_off_less_taken_up_per_nm2": {"H2(g)": 14, "CO(g)": 7.7, "Co(acac)3(g)": -1.3, "CO2(g)": 0.089}, "left_on_each_nm2": {"C*": 12, "C2*": 0.11}, "one_of_its_routes": "Co(acac)3(g) → Co(s) + 6 CO(g) + 21/2 H2(g) + 9 C*", "steps": [{"step": "Co(acac)3(g) → Co(acac)3*", "values": "as above"}, {"step": "Co(acac)3* → Co(acac)2* + acac*", "values": "as above"}, {"step": "Co(acac)2* → Co(CH3C(O)CHC(CH2)O)(acac)* + H*", "values": "as above"}, {"step": "Co(CH3C(O)CHC(CH2)O)(acac)* → Co(acac)* + CH3C(O)CHC(CH2)O*", "values": "as above"}, {"step": "Co(acac)* → Co(CH3C(O)CHC(CH2)O)* + H*", "values": "as above"}, {"step": "Co(CH3C(O)CHC(CH2)O)* → Co* + CH3C(O)CHC(CH2)O*", "values": "as above"}, {"step": "acac* → CH3C(O)CHC(CH2)O* + H*", "values": "as above"}, {"step": "CH3C(O)CHC(CH2)O* → CH2C(O)CHC(CH2)O* + H*", "times": "3", "values": "as above"}, {"step": "CH2C(O)CHC(CH2)O* → CH2C(O)CHC(CH)O* + H*", "times": "3", "values": "as above"}, {"step": "CH2C(O)CHC(CH)O* → CH2C(O)CHC(C)O* + H*", "times": "3", "values": "as above"}, {"step": "CH2C(O)CHC(C)O* → CC(O)CHCO* + CH2*", "times": "3", "values": "as above"}, {"step": "CC(O)CHCO* → OCCHCO* + C*", "times": "3", "values": "as above"}, {"step": "OCCHCO* → CHCO* + CO*", "times": "3", "values": "as above"}, {"step": "CHCO* → CO* + CH*", "times": "3", "values": "as above"}, {"step": "CO* → CO(g)", "times": "6", "rev-vdW-DF2": [1.79, 1.79, -2.8, 0.4, 2.6], "r²SCAN+rVV10": [1.69, 1.69, -1.8, 1.2, 3.3], "optB88-vdW": [1.71, 1.71, -2.0, 1.0, 3.2], "RPBE": [1.22, 1.22, 3.2, 5.3, 6.8], "log10_prefactor": 16.1}, {"step": "CH2* → CH* + H*", "times": "3", "values": "as above"}, {"step": "CH* → C* + H*", "times": "6", "values": "as above"}, {"step": "2 H* → H2*, with no saddle by assumption", "times": "21/2", "values": "as above"}, {"step": "H2* → H2(g)", "times": "21/2", "values": "as above"}, {"step": "Co* → Co(s)", "values": "as above"}]}, "by_thermodynamics": {"about": "Each reactant's most favourable overall reaction by itself or with the film, whatever its rate, among the calculated solids and this network's gases, by rev-vdW-DF2's free energy at 300 °C.", "Co(acac)3": {"reaction": "Co(acac)3(g) → Co(s) + 27/4 C(s) + 3 CO2(g) + 21/4 CH4(g)", "electronic energy, and free energy at 200, 300 and 400 °C with each gas at 1 bar, in eV": {"rev-vdW-DF2": [-3.37, -8.51, -9.47, -10.42], "r²SCAN+rVV10": [-2.88, -8.03, -8.99, -9.93], "optB88-vdW": [-3.19, -8.34, -9.3, -10.24], "RPBE": [-4.44, -9.58, -10.55, -11.49]}, "agreement": "The functionals agree on the sign at 300 °C, where they differ by up to 1.56 eV, or 16% of its mean size."}, "H2O": "none"}, "decomposition_in_the_gas": {"method": "Single points in Gaussian bases in our DFT code, on PBE0-D3(BJ) structures, for the single steps that a search with the learned potential OrbMol-v2 found likeliest. Saddles have transition-state theory's rates, and bonds that break without one a ceiling, from rejoining at every collision. The rates are for 10 Pa of the vapour in 100 Pa of N2, and are forward ones alone, so less is lost where the products rejoin. Surfaces, chains and routes of several steps aren't counted, and can be far faster. Against 5 measured rates of silanes' and aluminium alkyls' eliminations at high pressure, the rates were off by a mean factor of 18.1 in ωB97M-V, 19.8 in PBE0-D3(BJ) and 86.0 in r²SCAN-D4. As free-energy barriers, in ωB97M-V, 8 differences between them of over 0.2 eV (0.68 on average) were 29% off, and 100% had the right sign. So ωB97M-V missed our pass mark (tenfold, with differences under 50% off and 85% right in sign). No transition metal's rate was checked, nor the slowing at low pressure. These rates aren't in the simulation.", "Co(acac)3": {"fastest_at_400_°C": "Co(acac)3 → Co(acac)2 + acac", "doubts": ["Some of these results are doubtful; see the notes after them."], "log10 of a ceiling on the calculated channels' forward rate per second at 200, 300 and 400 °C": {"ωB97M-V": [3.7, 6.5, 6.8], "PBE0-D3(BJ)": [6.1, 6.8, 6.8], "r²SCAN-D4": [-4.1, 0.7, 4.1], "ωB97M(2)": [-4.9, 0.1, 3.5]}, "notes_on_the_results": {"doubts": ["The fastest channel, Co(acac)3 → Co(acac)2 + acac, needs a change of spin, so its real rate may be lower by many powers of ten."]}}, "H2O": {"fastest_at_400_°C": "H2O → OH + H", "log10 of a ceiling on the calculated channels' forward rate per second at 200, 300 and 400 °C": {"ωB97M-V": [-45.4, -36.0, -29.4], "PBE0-D3(BJ)": [-44.1, -35.0, -28.5], "r²SCAN-D4": [-44.1, -34.9, -28.5], "ωB97M(2)": [-45.7, -36.3, -29.6], "CCSD(T)": [-45.7, -36.3, -29.6]}}}}, "simulated_growth": {"about": "Simulated every 25 °C. Growth is the metal's atoms a nm² in the last cycle, and counts from 0.15. It's unlimited, as in chemical vapour deposition, if it's over 30 or if a dose of the precursor by itself still deposits over a quarter as much after 200 to 1,900 s of it, on the shared steps, which lack any traps or routes that this cycle's add. That deposit may then still be changing, by tenfold or more. What one reactant deposits otherwise is named at about that share, and etching is a net loss of the metal. Such rates assume an endless supply of gas. Self-limited growth needn't be saturated, since the cycle may clear the residues that stop a reactant by itself. A window is where growth is self-limited, the metal's share of the deposit is within 9 at.% of the film's, the precursor doesn't go on depositing with its residues, and no foreign solid is named. One is named only if it's favoured at the end of every dose (in unlimited growth, of the precursor's), among the elements and the incomplete set of compounds, nearly all binary, that were calculated. The face also has to hold over one atom a nm² of each of its foreign elements, even if only in whole ligands, so a solid may be favoured within a window too. Of several, the one that gains most for each of its atoms is named, though another may be more stable. All four functionals put every checked deposition from a halide, a carbonyl or RuO4 too far uphill, by about half of its enthalpy's mean size, so a lack of growth, or etching, may be false even where they agree.", "doubt": "With no Hubbard U, rev-vdW-DF2 forms CoO from its elements with a static energy of -1.58 eV, 32% less in size than r²SCAN+rVV10's -2.33, so it may miss an oxide. As the precursor lands, a ligand already lets go of much of its hold on the metal, so its binding includes that, and its first barriers aren't those of the whole molecule. Whether a search finds such a form is partly chance, and can make similar precursors' binding differ by over 2 eV. The precursor's carbon has no sink in the model's main runs, so any that stays shuts the face, and limits the growth by assumption. A lack of deposition by the precursor alone, or a window's upper end, is therefore no sign that it's stable. In the other limit, if its carbon can also become graphite with no barrier, which may be too easy, the precursor alone first goes on depositing at 175 °C in rev-vdW-DF2. Only bare C atoms and chains become graphite, so any other fragments can jam the face, and delay that by over 100 K. Near or below the simulated amounts of C*, DFT's layers rebuild the face or react, so their saturation is unsure, and a real face may go on reacting. Whether rev-vdW-DF2 has a window rests on which adsorbates are assumed to crowd each other.", "rev-vdW-DF2": {"outcomes": {"50 to 175 °C": "no growth of Co, with solid C favoured", "200 to 225 °C": "self-limited growth, with solid C favoured", "250 to 650 °C": "self-limited growth"}, "°C": [100, 150, 200, 250, 300, 350, 400], "Co in a cycle": [0, 0.009, 0.16, 1.6, 1.6, 1.5, 1.5], "Co from the precursor alone, with no sink for its carbon": [0, 0.0053, 0, 0, 0, 0, 0], "Co from the precursor alone, if its residues can form solids, and its carbon graphite, with no barrier": [0, 0.031, 1.4, 28, 280, 1900, 8900], "C left in broken ligands by its first dose": [12, 11, 11, 14, 13, 12, 12], "at_175_°C_where_the_cycles_give_no_growth": {"left_on_each_nm2": {"C*": 12, "O*": 9.4, "CHCC*": 0.58, "CHC*": 0.2}, "most_limiting_step": "CH* + O* → HCO*, in the dose and purge of H2O. Its barrier on the bare face is 1.47 eV. Made ten times faster both ways, it raises the growth a few cycles later from 0.042 to 0.12, the most of 25 tried that pile up no residue. Over the last 20 of 200 more cycles the mean growth is 0.12 with that haste, and 0.042 without."}}, "r²SCAN+rVV10": {"outcomes": {"50 to 225 °C": "no growth of Co, with solid C favoured", "250 to 275 °C": "self-limited growth, with solid C favoured", "300 °C": "self-limited growth, with solid Co3O4 favoured", "325 to 650 °C": "self-limited growth"}, "°C": [100, 150, 200, 250, 300, 350, 400], "Co in a cycle": [0, 0, 0.025, 0.34, 1.1, 1.1, 1.1], "Co from the precursor alone, with no sink for its carbon": [0.014, 0.0075, 0, 0, 0, 0, 0], "Co from the precursor alone, if its residues can form solids, and its carbon graphite, with no barrier": [0.014, 0.025, 0.29, 2.1, 17, 21, 8.3], "C left in broken ligands by its first dose": [5.4, 10, 12, 12, 11, 10, 9.0], "at_225_°C_where_the_cycles_give_no_growth": {"left_on_each_nm2": {"O*": 7.0, "CHC*": 1.6, "C2*": 1.1, "C2H2*": 0.94}, "most_limiting_step": "H2* → H2(g), in the dose and purge of H2O. Its barrier on the bare face is 0.34 eV. Made ten times faster both ways, it raises the growth a few cycles later from 0.1 to 0.21, the most of 27 tried that pile up no residue. Over the last 20 of 200 more cycles the mean growth is 0.21 with that haste, and 0.1 without."}}, "optB88-vdW": {"outcomes": {"50 to 200 °C": "no growth of Co, with solid C favoured", "225 °C": "self-limited growth, with solid C favoured", "250 to 650 °C": "self-limited growth"}, "°C": [100, 150, 200, 250, 300, 350, 400], "Co in a cycle": [0, 0, 0.11, 1.4, 1.4, 1.4, 1.5], "Co from the precursor alone, with no sink for its carbon": [0, 0, 0, 0, 0, 0, 0], "Co from the precursor alone, if its residues can form solids, and its carbon graphite, with no barrier": [0.0068, 0.15, 5.7, 88, 420, 65, 2.2], "C left in broken ligands by its first dose": [11, 11, 12, 12, 11, 10, 12], "at_200_°C_where_the_cycles_give_no_growth": {"left_on_each_nm2": {"C*": 11, "O*": 8.8, "CHCC*": 0.53, "CHC*": 0.18}, "most_limiting_step": "OH* → H* + O*, in the dose and purge of H2O. Its barrier on the bare face is 1.06 eV. Made ten times faster both ways, it raises the growth a few cycles later from 0.11 to 0.35, the most of 28 tried that pile up no residue. Over the last 20 of 200 more cycles the mean growth is 0.35 with that haste, and 0.11 without."}}, "RPBE": {"outcomes": {"50 to 300 °C": "no growth of Co", "325 to 500 °C": "no growth of Co, with solid Co3O4 favoured", "525 to 650 °C": "no growth of Co"}, "°C": [100, 150, 200, 250, 300, 350, 400], "Co in a cycle": [0, 0, 0, 0, 0, 0, 0], "Co from the precursor alone, with no sink for its carbon": [0, 0, 0, 0, 0, 0, 0], "Co from the precursor alone, if its residues can form solids, and its carbon graphite, with no barrier": [0, 0, 0, 0, 0, 0, 0], "C left in broken ligands by its first dose": [0, 0, 0, 0, 0, 0, 0], "at_400_°C_where_the_cycles_give_no_growth": {"left_on_each_nm2": {"O*": 9.4}}}, "rev-vdW-DF2, if every adsorbate crowds every other": {"50 to 200 °C": "no growth of Co, with solid C favoured", "225 to 650 °C": "no growth of Co, with solid Co3O4 favoured"}}, "one_simulated_cycle": {"about": "Cycle 3 of rev-vdW-DF2's simulation at 325 °C, on each nm². Only the largest amounts are given.", "doses": [{"dose": "Co(acac)3", "gases_given_off_less_taken_up": {"H2(g)": 16, "CO2(g)": 6.4, "CO(g)": 3.4, "Co(acac)3(g)": -1.5, "H2O(g)": 0.067}, "left_after_its_purge": {"C*": 13, "O*": 4.7, "C2*": 0.066}}, {"dose": "H2O", "gases_given_off_less_taken_up": {"H2(g)": 33, "H2O(g)": -33, "CO2(g)": 13, "CO(g)": 0.23}, "left_after_its_purge": {"O*": 12}}]}, "simulated_window_up_to_400_°C": {"rev-vdW-DF2": "250 to 400 °C", "r²SCAN+rVV10": "325 to 400 °C", "optB88-vdW": "250 to 400 °C", "RPBE": "none", "agreement": "The functionals disagree on whether there is one.", "rev-vdW-DF2, if every adsorbate crowds every other": "none", "what the precursor's own deposition leaves of each window if its carbon can also become graphite with no barrier": {"rev-vdW-DF2": "none", "r²SCAN+rVV10": "none", "optB88-vdW": "none"}, "caveat": "Within rev-vdW-DF2's window, a long dose of the precursor by itself favours solid C. It might go on decomposing on that solid, which the model can't show, so a real window may end far lower.", "solids_within_a_cycle": "At 325 °C rev-vdW-DF2 favours solid C after Co(acac)3, by 0.75 eV an atom; and Co3O4 after H2O, by 0.27 eV an atom. The model keeps such atoms on top, for another dose to remove, so a real film may be less pure, or that solid.", "self-limited growth, without the window's other conditions": {"rev-vdW-DF2": "200 to 400 °C", "r²SCAN+rVV10": "250 to 400 °C", "optB88-vdW": "225 to 400 °C", "RPBE": "none"}}}